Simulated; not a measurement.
{"material": "amorphous SiO₂/largely crystalline HfO₂ with an oxide layer of 50% La and 50% Sr", "family": "dipole layers between amorphous silica and largely crystalline hafnia", "design": {"dopant": "La", "codopant": "Sr", "share": 50}, "added_cations_1e14_per_cm2": {"La": 3.63, "Sr": 3.63}, "method": "Learned potentials made this structure. NEP89 quenched the two films, and PET-MAD relaxed them, and then, with every mass set to 25 u, melted the middle of the stack at 5000 K, held it at 3200 K for 4.5 ps, cooled it to 1400 K in 9 ps and then to 100 K, and relaxed it. r²SCAN at 500 eV (PAW, Γ point, dipole correction) then relaxed it for up to 12 steps, towards 0.12 eV/Å. Atoms tagged 0 stayed where the potentials put them, and those tagged 2 moved as one body. The undoped stacks' and crystalline oxides' values were calculated beforehand in the DFT code, with the same PAW files. A threshold shift is the vacuum step of a blank, which is the same stack with a layer of HfO₂, less this stack's.", "check_against_measurements": "This method missed its check: for six elements, differences between mean shifts were 0.32 V off, where 0.25 was allowed and predicting no change gives 0.44. That supports a large change's direction, and not its size. The other quantities are unchecked. Measured with Sr alone, in other stacks: the most negative of five caps of unknown dose (Kirsch et al., Applied Physics Letters, 2008), whose shifts were 0.25 to 0.6 V in size (Sivasubramani et al., VLSI Symposium 2007).", "limits": "There is no silicon channel, gate metal or fixed charge, and the layer was put at the interface by hand. The potentials have no explicit long-range electrostatics. PET-MAD's energies favour large dipoles more than r²SCAN's do, so it probably exaggerates differences between layers. The slab's free faces can set its gap. The melt's height is fixed by an assumed volume for each oxide, which the added thickness mostly repeats.", "note": "This is one small glass. Its step scatters from glass to glass by 0.6 to 1.2 V, depending on the layer, so only the mean of many is a prediction. A state's shares are as the DFT code divides it among the atoms, and another division would give other shares.", "zero_of_the_shifts": "The blank only adds HfO₂ to HfO₂, which should shift nothing, yet its vacuum step lies 0.26 ± 0.05 V from that of the stack with no layer, for an unknown cause. So the zero of these shifts is unsure by about that much, and those from the blank were mostly more negative than the measured ones.", "threshold_shift_of_all_cells_V": {"mean": -0.976, "standard_error": 0.083, "cells": 127, "mean_from_the_stack_with_no_layer": -0.716}, "r2SCAN": {"vacuum_step_hafnia_less_silica_eV": -0.694, "slab_gap_eV": 4.405, "highest_filled_state_shares": {"Si": 0.0, "O": 0.95, "Hf": 0.04, "La": 0.0, "Sr": 0.0}, "lowest_empty_state_shares": {"Si": 0.05, "O": 0.59, "Hf": 0.18, "La": 0.1, "Sr": 0.08}, "threshold_shift_V": -0.85, "largest_force_left_eV_per_angstrom": 0.162, "dopants": {"La": {"effective_coordination_number": 5.35, "oxygen_bond_angstrom": 2.411, "share_of_its_oxygens_on_Si": 0.22, "share_of_its_oxygens_on_Hf": 0.72}, "Sr": {"effective_coordination_number": 4.9, "oxygen_bond_angstrom": 2.53, "share_of_its_oxygens_on_Si": 0.15, "share_of_its_oxygens_on_Hf": 0.8}}, "Si_O_Si_bridges": 46, "oxygens_on_one_Si": 5, "O_O_bonds": 0}, "structure_from_the_learned_potentials": {"cell_angstrom": [10.5, 10.5, 29.0], "elements": "Si O Si Si Si O O O O Si O O Si O O O O O Si O O Si O O Si Si O Si O Si O O O O Si O O Si O Si O O O Si Si O Si Si Si O Si O O O Si O O O O O O O O Si O O O O O Si O O Hf O Hf O O O O O O Hf O O O Hf Hf O Hf O O Hf Hf Hf O O Hf O Hf O O Hf Hf Hf O Hf O O O Hf O O Hf Hf Hf O O O O O O Hf O O Hf O O O O O O O O O O Hf O O Hf Hf O O O O La La O Sr O La Sr O O O Sr O O O O Sr O La", "tags": "000010011100010000011100110110011101101110000110110000111001101111001000221212122212212122222111211121122122221122122121122111222221111112111111111111111111111111", "positions_angstrom": [[8.664, 9.329, 6.15], [10.185, 8.838, 6.089], [7.684, 6.596, 6.003], [7.259, 2.282, 8.429], [7.937, 8.644, 11.528], [2.057, 10.131, 6.071], [5.978, 1.662, 7.635], [2.643, 5.548, 11.241], [6.851, 6.775, 14.532], [2.744, 2.355, 9.048], [9.453, 3.037, 5.156], [3.985, 9.291, 7.546], [4.941, 5.082, 6.176], [10.213, 10.236, 9.654], [10.035, 4.465, 7.405], [1.264, 8.725, 8.134], [8.048, 9.364, 7.67], [1.68, 3.224, 8.202], [7.469, 8.053, 8.469], [4.04, 10.48, 12.393], [3.573, 7.314, 9.376], [3.694, 9.475, 11.216], [6.226, 5.941, 5.66], [8.746, 0.332, 5.539], [5.198, 4.408, 9.148], [3.862, 6.526, 10.816], [8.416, 2.32, 7.313], [9.139, 0.68, 10.439], [4.082, 3.231, 9.339], [5.539, 1.998, 6.089], [4.389, 0.881, 5.819], [0.287, 6.0, 12.339], [0.532, 7.961, 10.68], [7.936, 1.395, 9.62], [3.386, 0.126, 6.86], [2.075, 1.986, 10.479], [0.494, 4.907, 9.872], [2.026, 5.938, 6.023], [8.265, 10.254, 11.51], [5.779, 7.561, 13.549], [6.675, 3.671, 9.087], [6.88, 1.986, 5.166], [7.811, 8.13, 5.401], [4.512, 8.522, 8.847], [0.859, 4.606, 8.319], [10.003, 1.77, 11.25], [1.066, 2.001, 11.771], [1.22, 8.806, 6.513], [1.143, 5.002, 11.351], [5.076, 5.488, 10.373], [9.922, 4.499, 5.776], [8.8, 5.603, 5.381], [1.813, 5.718, 7.624], [5.887, 7.891, 8.328], [0.22, 7.654, 12.251], [0.984, 3.62, 12.193], [6.589, 8.461, 12.381], [4.932, 5.23, 7.779], [3.539, 5.602, 5.558], [2.279, 9.757, 10.427], [1.415, 1.067, 12.991], [0.9, 5.006, 5.26], [4.836, 9.566, 10.048], [0.97, 9.173, 9.67], [7.922, 8.067, 10.026], [9.107, 7.977, 12.443], [4.967, 3.49, 5.865], [1.839, 7.519, 5.77], [0.974, 8.328, 13.482], [8.409, 1.913, 5.742], [7.998, 6.759, 7.617], [3.024, 1.074, 8.104], [6.244, 5.174, 22.318], [7.356, 3.424, 22.028], [7.418, 10.293, 19.674], [10.078, 10.422, 21.83], [5.41, 2.798, 17.456], [7.687, 1.675, 23.842], [2.264, 1.457, 15.995], [4.878, 1.671, 23.794], [10.076, 3.417, 21.826], [3.58, 10.421, 23.417], [9.813, 2.827, 15.522], [2.108, 10.42, 22.025], [7.358, 10.426, 22.028], [2.388, 8.351, 18.234], [0.993, 1.671, 22.307], [5.985, 5.229, 20.15], [0.994, 8.671, 22.31], [2.436, 8.672, 23.84], [2.435, 1.674, 23.833], [8.832, 3.421, 23.415], [0.994, 5.17, 22.308], [9.534, 3.081, 19.807], [0.874, 1.699, 20.226], [8.85, 1.22, 19.943], [6.245, 8.675, 22.316], [6.86, 3.329, 13.333], [10.14, 7.019, 19.593], [0.696, 5.242, 20.21], [4.828, 10.424, 21.834], [2.154, 4.721, 18.781], [0.65, 2.326, 16.791], [8.832, 10.424, 23.417], [7.689, 5.172, 23.844], [3.885, 2.72, 16.159], [10.13, 1.672, 23.786], [4.879, 5.173, 23.793], [2.107, 6.921, 22.026], [6.242, 1.674, 22.317], [9.048, 9.05, 19.412], [4.263, 8.836, 18.706], [3.581, 6.92, 23.418], [3.578, 3.421, 23.417], [0.072, 10.48, 19.442], [10.075, 6.92, 21.826], [4.878, 8.671, 23.79], [3.572, 3.41, 19.265], [2.435, 5.171, 23.839], [1.818, 10.267, 18.413], [6.029, 1.549, 20.201], [8.834, 6.922, 23.418], [7.688, 8.678, 23.844], [4.248, 4.131, 14.877], [5.705, 3.377, 19.404], [3.358, 6.362, 18.958], [4.827, 6.922, 21.833], [10.13, 5.169, 23.783], [4.827, 3.422, 21.834], [2.107, 3.423, 22.022], [10.13, 8.667, 23.786], [8.766, 6.174, 18.523], [1.0, 8.601, 20.12], [6.352, 8.645, 20.225], [7.776, 3.376, 18.878], [5.233, 7.042, 19.456], [0.287, 3.568, 18.35], [7.356, 6.925, 22.033], [8.01, 6.36, 16.687], [5.972, 4.795, 14.271], [6.818, 0.214, 17.884], [0.977, 6.788, 18.051], [9.634, 6.29, 15.471], [7.286, 4.55, 15.819], [2.768, 10.17, 14.417], [5.8, 9.026, 16.637], [5.095, 6.2, 12.964], [3.53, 0.748, 19.852], [10.004, 0.914, 17.591], [7.7, 2.086, 16.648], [9.219, 4.418, 13.925], [7.549, 0.395, 14.885], [2.25, 4.039, 16.822], [6.04, 6.851, 17.676], [9.264, 9.109, 14.866], [4.696, 1.198, 15.062], [7.927, 8.333, 16.521], [4.963, 8.672, 14.386], [3.748, 7.902, 11.748], [1.509, 6.322, 15.602], [2.552, 8.424, 16.268], [6.183, 0.982, 13.29]]}, "structure_after_r2SCAN": {"cell_angstrom": [10.5, 10.5, 29.0], "elements": "Si O Si Si Si O O O O Si O O Si O O O O O Si O O Si O O Si Si O Si O Si O O O O Si O O Si O Si O O O Si Si O Si Si Si O Si O O O Si O O O O O O O O Si O O O O O Si O O Hf O Hf O O O O O O Hf O O O Hf Hf O Hf O O Hf Hf Hf O O Hf O Hf O O Hf Hf Hf O Hf O O O Hf O O Hf Hf Hf O O O O O O Hf O O Hf O O O O O O O O O O Hf O O Hf Hf O O O O La La O Sr O La Sr O O O Sr O O O O Sr O La", "tags": "000010011100010000011100110110011101101110000110110000111001101111001000221212122212212122222111211121122122221122122121122111222221111112111111111111111111111111", "positions_angstrom": [[8.664, 9.329, 6.15], [10.185, 8.838, 6.089], [7.684, 6.596, 6.003], [7.259, 2.282, 8.429], [7.943, 8.679, 11.479], [2.057, 10.131, 6.071], [5.978, 1.662, 7.635], [2.702, 5.563, 11.305], [6.534, 6.805, 14.255], [2.754, 2.361, 9.042], [9.453, 3.037, 5.156], [3.985, 9.291, 7.546], [4.941, 5.082, 6.176], [10.179, 10.336, 9.51], [10.035, 4.465, 7.405], [1.264, 8.725, 8.134], [8.048, 9.364, 7.67], [1.68, 3.224, 8.202], [7.469, 8.053, 8.469], [3.892, 10.677, 12.217], [3.672, 7.307, 9.485], [3.57, 9.586, 11.112], [6.226, 5.941, 5.66], [8.746, 0.332, 5.539], [5.206, 4.402, 9.141], [3.976, 6.56, 10.999], [8.416, 2.32, 7.313], [9.144, 0.725, 10.385], [4.112, 3.198, 9.306], [5.539, 1.998, 6.089], [4.389, 0.881, 5.819], [0.332, 6.084, 12.298], [0.409, 8.082, 10.654], [7.877, 1.385, 9.626], [3.386, 0.126, 6.86], [2.086, 2.05, 10.484], [0.528, 4.962, 9.864], [2.026, 5.938, 6.023], [8.367, 10.257, 11.473], [5.616, 7.713, 13.259], [6.695, 3.68, 9.055], [6.88, 1.986, 5.166], [7.811, 8.13, 5.401], [4.512, 8.522, 8.847], [0.859, 4.606, 8.319], [9.979, 1.874, 11.142], [1.027, 2.069, 11.727], [1.22, 8.806, 6.513], [1.197, 5.069, 11.336], [5.098, 5.44, 10.355], [9.922, 4.499, 5.776], [8.8, 5.603, 5.381], [1.813, 5.718, 7.624], [5.887, 7.891, 8.328], [0.117, 7.724, 12.217], [0.968, 3.682, 12.166], [6.495, 8.582, 12.163], [4.932, 5.23, 7.779], [3.539, 5.602, 5.558], [2.183, 9.89, 10.315], [1.269, 1.108, 12.949], [0.9, 5.006, 5.26], [4.776, 9.632, 10.006], [0.895, 9.242, 9.619], [7.964, 8.068, 9.995], [8.993, 7.91, 12.43], [4.967, 3.49, 5.865], [1.839, 7.519, 5.77], [0.839, 8.465, 13.422], [8.409, 1.913, 5.742], [7.998, 6.759, 7.617], [3.024, 1.074, 8.104], [6.127, 5.067, 21.86], [7.239, 3.317, 21.569], [7.357, 10.199, 19.256], [9.96, 10.314, 21.372], [5.466, 2.849, 17.038], [7.569, 1.568, 23.383], [2.278, 1.447, 15.826], [4.76, 1.564, 23.335], [9.959, 3.31, 21.367], [3.463, 10.314, 22.958], [9.66, 2.658, 14.994], [1.99, 10.313, 21.566], [7.24, 10.319, 21.57], [2.323, 8.199, 17.837], [0.875, 1.564, 21.848], [5.87, 5.141, 19.722], [0.877, 8.564, 21.851], [2.318, 8.565, 23.381], [2.318, 1.567, 23.374], [8.715, 3.314, 22.956], [0.877, 5.063, 21.849], [9.448, 3.021, 19.374], [0.793, 1.588, 19.757], [8.798, 1.137, 19.364], [6.128, 8.568, 21.858], [6.655, 3.391, 12.884], [10.026, 6.935, 19.154], [0.546, 5.093, 19.742], [4.711, 10.317, 21.375], [1.966, 4.692, 18.25], [0.536, 2.306, 16.272], [8.714, 10.316, 22.958], [7.571, 5.065, 23.385], [3.788, 2.839, 15.941], [10.012, 1.565, 23.328], [4.761, 5.066, 23.334], [1.989, 6.814, 21.567], [6.124, 1.567, 21.858], [8.98, 8.952, 18.935], [4.192, 8.733, 18.292], [3.463, 6.813, 22.959], [3.461, 3.314, 22.958], [0.01, 10.382, 18.932], [9.958, 6.813, 21.368], [4.761, 8.564, 23.331], [3.442, 3.305, 18.505], [2.318, 5.064, 23.38], [1.769, 10.12, 17.985], [5.947, 1.454, 19.749], [8.717, 6.814, 22.959], [7.571, 8.57, 23.385], [4.13, 4.3, 14.648], [5.655, 3.3, 18.977], [3.262, 6.252, 18.538], [4.71, 6.814, 21.374], [10.013, 5.062, 23.324], [4.71, 3.314, 21.376], [1.99, 3.316, 21.563], [10.013, 8.559, 23.327], [8.671, 6.075, 18.101], [0.905, 8.488, 19.669], [6.285, 8.539, 19.77], [7.678, 3.342, 18.518], [5.141, 6.945, 19.029], [0.122, 3.436, 17.86], [7.239, 6.818, 21.575], [7.966, 6.282, 16.246], [5.82, 4.826, 13.899], [6.743, 0.127, 17.481], [0.886, 6.647, 17.622], [9.546, 6.007, 15.097], [7.155, 4.514, 15.346], [2.709, 10.186, 14.258], [5.793, 8.91, 16.285], [4.924, 6.399, 12.516], [3.436, 0.653, 19.372], [10.017, 0.712, 16.978], [7.56, 2.066, 16.229], [9.079, 4.31, 13.469], [7.42, 0.434, 14.547], [1.997, 4.08, 16.29], [5.983, 6.76, 17.269], [9.384, 9.602, 14.894], [4.648, 1.424, 14.761], [7.961, 8.25, 16.071], [4.828, 8.818, 14.097], [3.512, 8.085, 11.749], [1.398, 6.294, 15.071], [2.512, 8.316, 15.895], [6.03, 1.061, 12.951]]}, "run_times": ["melt and quench of 2 cells with the learned potential PET-MAD, 64 runs (162 atoms): 2,197 to 5,242 s each on 4 vCPUs (AMD EPYC, Intel Xeon).", "r²SCAN relaxation, 128 runs (162 atoms): 117 to 1,333 s each on 16 vCPUs (AMD EPYC, Intel Xeon).", "HSE06 single point, 4 runs (162 atoms): 443 to 691 s each on 16 vCPUs (AMD EPYC)."]}